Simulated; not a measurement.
{"formula": "SrCd2Ga2", "space_group": "I4/mmm", "property": "relaxed structure and formation energy", "method": {"name": "r²SCAN", "program": "dft", "known_error": "On alloys and other crystals with few anions or none in our tests, it missed measured formation enthalpies by 0.05 eV per atom and volumes by 1.5% on average. Its competing phases and elements may have used one too. Put on one zero, their energies agreed within 0.13 meV per atom in nine of ten, but about one magnetic run in fifty ended in another state."}, "notes": ["A learned potential took the relaxation's first steps, and DFT finished it. No distortion of lower symmetry was looked for, except any that an order of spins or orbitals brings, so the crystal may be unstable against one.", "The hull is built from a list of measured and predicted phases of these elements, in the same method. Most of those were relaxed by a learned potential and then loosely by DFT, which in a few left the potential's cell as it was.", "The states at the Fermi level are averaged over about 0.1 eV.", "Our list of phases has no other structure of this formula, so none was compared."], "values": {"formation_energy_eV_per_atom": -0.408, "energy_above_hull_meV_per_atom": 0, "cohesive_energy_eV_per_atom": 2.33, "band_gap_eV": 0.0, "states_at_fermi_level_per_eV_per_atom": 0.32, "unenhanced_sommerfeld_coefficient_mJ_per_K2_per_mol_of_atoms": 0.76, "density_g_per_cm3": 6.41, "volume_Å3_per_atom": 23.4, "magnetic_order": "none", "dimensions_of_bonding": 3, "is_polar": false, "nearest_neighbours_Å": {"Ga–Ga": 2.48, "Cd–Ga": 2.78, "Sr–Ga": 3.44}, "neighbours": {"Sr": "8 Ga at 3.44 Å and 8 Cd at 3.63 Å", "Cd": "4 Ga at 2.78 Å, 4 Cd at 3.21 Å and 4 Sr at 3.63 Å [distorted cuboctahedron]", "Ga": "1 Ga at 2.48 Å, 4 Cd at 2.78 Å and 4 Sr at 3.44 Å"}, "lowest_mixture_of_other_formulas": [{"formula": "SrCd11", "space_group": "Pm-3m", "share_of_atoms": 0.436, "formation_energy_eV_per_atom": -0.17, "structure_is_by_analogy": true}, {"formula": "SrGa2", "space_group": "P6/mmm", "share_of_atoms": 0.382, "formation_energy_eV_per_atom": -0.602, "structure_is_from": "the Materials Project"}, {"formula": "SrGa4", "space_group": "I4/mmm", "share_of_atoms": 0.182, "formation_energy_eV_per_atom": -0.479, "structure_is_from": "the Materials Project"}], "energy_above_that_mixture_meV_per_atom": -17}, "structure": {"cell": {"a": 4.54, "c": 11.35}, "sites": [["Sr", "2a", 0, 0, 0], ["Cd", "4d", 0, 0.5, 0.25], ["Ga", "4e", 0, 0, 0.3906]], "relaxed_in": "r²SCAN", "before_relaxation": {"source": "a calculated one from the Materials Project", "space_group": "I4/mmm", "cell": {"a": 4.529, "c": 11.425}, "sites": [["Sr", "2a", 0, 0, 0], ["Cd", "4d", 0, 0.5, 0.25], ["Ga", "4e", 0, 0, 0.3914]]}}, "notes_on_the_results": {"notes": ["The formation energy is relative to fcc Sr (ferromagnetic in r²SCAN, unlike the real metal; the moments lower it by about 8 meV per atom), hcp Cd and α-Ga.", "The relaxed crystal is itself among the listed phases, one from the Materials Project, and the Materials Project or the COD lists a sample in its space group.", "No lower state came from starting with parallel spins."]}, "run_times": {"relaxation_and_ground_state": ["r²SCAN single point, 5 runs (5 atoms): from 7 s (75 k-points, spin-polarised) to 13 s (864 k-points) on 4 vCPUs (AMD EPYC), summing to 45 s.", "r²SCAN relaxation (5 atoms, 400 k-points, 5 steps): 14 s on 4 vCPUs (AMD EPYC).", "r²SCAN single point with band energies (5 atoms, 400 k-points, bands at 153 k-points): 17 s on 4 vCPUs (AMD EPYC).", "Together these used 5.1 vCPU-minutes."]}}